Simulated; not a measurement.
{"formula": "La2Ni4IrGe3", "space_group": "P-4m2", "property": "relaxed structure and formation energy", "method": {"name": "r²SCAN", "program": "dft", "known_error": "On magnetic metals in our tests, it missed measured formation enthalpies by 0.08 eV per atom and volumes by 2% on average. Its competing phases and elements may have used any of our builds. Put on one zero, their energies agreed within 0.13 meV per atom in nine of ten, but about one magnetic run in fifty ended in another state."}, "notes": ["A learned potential took the relaxation's first steps, and DFT finished it. No distortion of lower symmetry was looked for, except any that an order of spins or orbitals brings, so the crystal may be unstable against one.", "The values with spin–orbit coupling rest on a further run, with no atom moved and the spins started along c. All the others leave it out.", "The hull is built from a list of measured and predicted phases of these elements, in the same method. Most of those were relaxed by a learned potential and then loosely by DFT, which in a few left the potential's cell as it was.", "In our tests the cohesive energies of 22 transition metals missed by 0.4 eV per atom on average, and a compound carries its elements' errors in proportion.", "The states at the Fermi level are averaged over about 0.1 eV.", "A label such as Ni1 counts that element's sites, in the structure's order.", "The formation energy is relative to double hcp La, ferromagnetic fcc Ni, fcc Ir and diamond Ge.", "Our list of phases has no other structure of this formula, so none was compared."], "caution": "Some of these results are doubtful; see the notes after them.", "structure": {"cell": {"a": 4.154, "c": 9.881}, "sites": [["La", "2g", 0, 0.5, 0.2511], ["Ni", "1a", 0, 0, 0], ["Ni", "1b", 0.5, 0.5, 0], ["Ni", "2g", 0, 0.5, 0.6321], ["Ir", "1c", 0.5, 0.5, 0.5], ["Ge", "1d", 0, 0, 0.5], ["Ge", "2g", 0, 0.5, 0.8789]], "relaxed_in": "r²SCAN", "before_relaxation": {"source": "a calculated one from the Alexandria database", "space_group": "P-4m2", "cell": {"a": 4.162, "c": 10.007}, "sites": [["La", "2g", 0, 0.5, 0.2516], ["Ni", "1a", 0, 0, 0], ["Ni", "1b", 0.5, 0.5, 0], ["Ni", "2g", 0, 0.5, 0.636], ["Ir", "1c", 0.5, 0.5, 0.5], ["Ge", "1d", 0, 0, 0.5], ["Ge", "2g", 0, 0.5, 0.8784]]}}, "values": {"formation_energy_eV_per_atom": -0.577, "energy_above_hull_meV_per_atom": 78, "cohesive_energy_eV_per_atom": 5.1, "band_gap_eV": 0.0, "states_at_fermi_level_per_eV_per_atom": 0.82, "unenhanced_sommerfeld_coefficient_mJ_per_K2_per_mol_of_atoms": 1.93, "density_g_per_cm3": 8.99, "volume_Å3_per_atom": 17.05, "magnetic_order": "ferromagnetic", "kind_of_order_is_decided_in_this_method": false, "net_moment_μB_per_formula_unit": 0.77, "formation_energy_with_spin_orbit_eV_per_atom": -0.58, "band_gap_with_spin_orbit_eV": 0.0, "dimensions_of_bonding": 3, "is_polar": false, "nearest_neighbours_Å": {"Ni–Ge": 2.4, "Ni–Ir": 2.45, "La–Ni": 3.16}, "neighbours": {"La": "8 Ni (4 at 3.16 and 4 at 3.24 Å), 6 Ge (4 at 3.21 and 2 at 3.22 Å) and 2 Ir at 3.22 Å [1 more Ge at 3.68 Å]", "Ni1 and Ni2": "4 Ge at 2.40 Å, 4 Ni at 2.94 Å and 4 La at 3.24 Å", "Ni3": "3 Ge (1 at 2.44 and 2 at 2.45 Å), 2 Ir at 2.45 Å and 4 La at 3.16 Å", "Ir": "4 Ni at 2.45 Å, 4 Ge at 2.94 Å and 4 La at 3.22 Å [distorted cuboctahedron]", "Ge1": "4 Ni at 2.45 Å, 4 Ir at 2.94 Å and 4 La at 3.22 Å [distorted cuboctahedron]", "Ge2": "5 Ni (4 at 2.40 and 1 at 2.44 Å) and 4 La at 3.21 Å [1 more La at 3.68 Å]"}, "shortest_distances_of_other_pairs_Å": {"Ge–Ge": 3.79}, "lowest_mixture_of_other_formulas": [{"formula": "LaNiIrGe2", "space_group": "P4/nmm", "share_of_atoms": 0.461, "formation_energy_eV_per_atom": -0.821, "structure_is_by_analogy": true}, {"formula": "LaNi4Ge", "space_group": "Cmmm", "share_of_atoms": 0.379, "formation_energy_eV_per_atom": -0.419, "structure_is_by_analogy": true}, {"formula": "La3Ni4Ge4", "space_group": "Immm", "share_of_atoms": 0.145, "formation_energy_eV_per_atom": -0.739, "structure_is_by_analogy": true}, {"formula": "La2NiIr3", "space_group": "R-3m", "share_of_atoms": 0.016, "formation_energy_eV_per_atom": -0.683, "structure_is_by_analogy": true}], "energy_above_that_mixture_meV_per_atom": 78}, "notes_on_the_results": {"notes": ["The magnetic order is undecided, since the lowest states are too close to rank with confidence. DFT often gives a metal weak moments that the real one lacks, so this one's may not be real.", "Its states at the Fermi level have no value with spin–orbit coupling, since the ground state and the further runs with it and without it don't all have the same net moment, which may or may not be the coupling's doing."]}, "run_times": {"relaxation_and_ground_state": ["The learned potential PET-OMat, first guess at the structure, which DFT may not use (10 atoms): 8 s on 4 vCPUs (AMD EPYC).", "r²SCAN single point, 9 runs: from 13 s (10 atoms, 196 k-points, light settings) to 70 s (20 atoms, 98 k-points, spin-polarised, light settings) on 4 vCPUs (AMD EPYC), summing to 5.3 min.", "r²SCAN single point, 3 runs (spin-polarised): from 20 s (10 atoms, 576 k-points) to 91 s (20 atoms, 108 k-points, light settings) on 16 vCPUs (AMD EPYC), summing to 2.6 min.", "r²SCAN relaxation (10 atoms, 256 k-points, spin-polarised, 10 steps): 63 s on 16 vCPUs (AMD EPYC).", "r²SCAN single point (20 atoms, 108 k-points, spin-polarised, light settings): 85 s on 16 vCPUs (AMD EPYC).", "r²SCAN single point with band energies (10 atoms, 576 k-points, bands at 144 k-points, spin-polarised): 28 s on 16 vCPUs (AMD EPYC).", "r²SCAN single point with density of states (10 atoms, 147 k-points, 1,176-point k-mesh for the density of states, spin-polarised): 21 s on 16 vCPUs (AMD EPYC).", "r²SCAN+SOC single point with density of states (10 atoms, 147 k-points, 1,176-point k-mesh for the density of states): 43 s on 16 vCPUs (AMD EPYC).", "Together these used 2.1 vCPU-hours."]}}